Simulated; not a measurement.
{"property": "binding of a point defect to a dislocation", "host": "C", "host_structure": "diamond-cubic", "dislocation": "perfect 60° dislocation", "burgers_vector": "1/2⟨110⟩, 2.52 Å long", "line": "⟨110⟩", "glide_plane": "{111}", "form": "glide set, with a 5/7 ring and its core atoms paired along the line (rings as seen along the line)", "defect": "N in place of C", "series": ["Substitutes for C, and its vacancy, at the perfect 60° dislocation (glide set) in diamond, by defect", "N in place of C at the dislocations of diamond, by dislocation", "Substitutional N at the perfect 60° dislocation (glide set) in diamond-cubic elements, by host"], "definition": "The defect's energy in the perfect crystal less that at its best place found at the core, each over the same cell without it, so that a positive value means attraction. The defect is defined by the atoms added and removed, and may take any shape. The main value has the Fermi level at the middle of each method's own gap, and on each side the charge that HSE06 makes stable there, among those found. The cores' own bands keep their filling.", "cell": "A periodic cell of 576 atoms, 10.1 Å long along the line, has two straight dislocations of opposite sign. Each lies 12 Å from the nearest other, and the cell was strained to cancel its mean stress, except along the line. They were begun undissociated, and the cell is too small for widely split partials. One dislocation takes the defect.", "method": "Plane-wave PAW DFT in our DFT code, at 0 K, with no vibrations or spin–orbit coupling. Every run has a cutoff of 330 eV (the middle of its fade, and below the program's default for many elements) and Gaussian smearing of 0.01 eV. r²SCAN relaxed the structures, at its own lattice. The values in HSE06 and a dielectric-dependent r²SCAN hybrid (17.3% exact exchange, which is 1/ε∞ in r²SCAN) are single points on those. Each supercell's energy follows our DFT code's search for lower electronic states, magnetic ones included. The reference is a perfect supercell of 576 atoms with the same length along the line. Forces are under 0.02 eV/Å, at the k-point (¼, ¼, ¼). Charged cells have Kumagai and Oba's correction, with r²SCAN's static permittivity (a mean of 5.8), and the two cells are aligned by the potential at the atoms farthest from the cores. A charge counts only where our own test finds its carriers bound to the defect, and not spread through the cell or along a core. A carrier that only a hybrid's own relaxation would trap is missed.", "search": "At the core the learned potential PET-MAD made 79 relaxations, from unlike sites and from random leaps. At each charge of the main search another learned potential relaxed 59 starts. DFT relaxed 11 structures: the lowest of those and some sites picked for their strain or bonding, and at other charges its own lowest. The perfect crystal was searched likewise, with 7 in DFT.", "known_errors": "This kind of calculation missed its small check against measurements. In Si, r²SCAN binds neutral O 44% and neutral B 90% more strongly than measured, and neutral Au 53% more weakly, though measurements average over sites. A weaker check of sites, mostly against images of nitride alloys, passed with 9 of 10: in eight cases in GaN, AlN and diamond (four from one experiment) r²SCAN puts the solute on the observed side of the core, as its size alone would, and in GaN it picks the dislocation that gathers more Al, but not the one that gathers more Mg. Binding energies in other hosts, and the charge levels, are unchecked. In 15 repeats, a cell with 1.8 times the atoms changed r²SCAN's binding by 0.025 eV (3%) on average, and by up to 0.08 eV (20%) for a charged dopant in GaAs. In 5, a longer line changed it by 0.016 eV (1%) on average. In 29 random cases, two searches from different seeds, one twice as wide and neither with exchanges of atoms, gave main values within 0.05 eV in 25. For a vacancy and an interstitial in SiC they differed by 0.6 and 0.7 eV (19 and 66%). In 6 cases the energy at some charge differed by over 0.1 eV, so the other charges and the levels are less sure. On 67 bindings in 14 semiconductors, r²SCAN in VASP differed by 0.024 eV (2%) on average, and at most by 0.18 eV (43%), for Cu in InP. That leaves out five in which VASP ended in another spin state, and those in which it gave no value. In 58 tests of r²SCAN, PBEsol and RPBE on small cells, these settings gave forces within 0.5% of those at 600 eV with the default cores.", "charge": {"at_the_core": 0, "in_the_perfect_crystal": 1}, "binding_energy_eV": {"r²SCAN": 2.9, "HSE06": 2.69, "dielectric-dependent r²SCAN hybrid": 2.97}, "agreement": "All find attraction. They span 0.28 eV, or 10% of their mean size.", "by_charge": {"+1": {"r²SCAN at the core": "3 C at 1.42–1.51 Å, 0.0 μB", "r²SCAN in the perfect crystal": "4 C at 1.56 Å, 0.0 μB", "binding_eV": {"r²SCAN": 1.21, "HSE06": 0.98}}, "0": {"r²SCAN at the core": "3 C at 1.41–1.49 Å, 1.0 μB", "r²SCAN in the perfect crystal": "3 C at 1.47 Å, 1.0 μB", "binding_eV": {"r²SCAN": 3.5, "HSE06": 3.48}}, "−1": {"r²SCAN at the core": "3 C at 1.41–1.50 Å, 0.0 μB", "r²SCAN in the perfect crystal": "3 C at 1.44 Å, 0.0 μB", "binding_eV": {"r²SCAN": 4.63, "HSE06": 4.61}}}, "charge_levels": {"about": "Transitions between the charges that count, in eV above the perfect crystal's valence edge, so with no shallow, hydrogen-like ones. HSE06 has only the charges that r²SCAN makes stable, or nearly so, in or near its gap, at the core or in the crystal. The core's are given only within the window in which the clean core stays neutral, as judged by the clean array's bands and by opening a bond to trap two carriers. Here it's narrowed by a deeper trap, which separate runs found by relaxing a guest's charged form without the guest.", "r²SCAN": {"crystal's_gap": 4.38, "in_the_perfect_crystal": {"+1/0": 2.8, "0/−1": 4.01}, "window": [0.06, 3.38], "at_the_core": {"+1/0": 0.5, "0/−1": 2.89}, "binding_eV_with_the_Fermi_level_at_the_window's_ends": [1.21, 3.99]}, "HSE06": {"crystal's_gap": 5.29, "in_the_perfect_crystal": {"+1/0": 3.43, "0/−1": 4.58}, "window": [0.05, 4.2], "at_the_core": {"+1/0": 0.93, "0/−1": 3.44}, "binding_eV_with_the_Fermi_level_at_the_window's_ends": [0.98, 4.23]}}, "by_place": {"about": "r²SCAN's binding at each unlike place that it relaxed, with the charge +1 there and in the perfect crystal.", "columns": ["x from the core's middle (Å)", "y", "the clean site's volume (% over the crystal's)", "nearest atoms", "binding (eV)"], "rows": [[-0.5, 1.1, 5.1, "3 C at 1.42–1.51 Å", 1.21], [-0.5, 1.1, 7.3, "3 C at 1.42–1.48 Å", 1.11], [-0.7, 2.6, -11.2, "4 C at 1.45–1.55 Å", 0.79], [-1.4, 3.1, -11.4, "4 C at 1.47–1.54 Å", 0.57], [-0.7, -1.7, 22.0, "3 C at 1.49–1.61 Å", 0.24], [-0.7, -1.7, 23.7, "3 C at 1.49–1.62 Å", 0.09], [-5.1, 7.0, -0.2, "4 C at 1.54–1.56 Å", 0.03, "between the dislocations"]]}, "structures_in_r²SCAN": {"about": "Of the main states. Atoms are given in Å from the guest, with z along the line, and at the core y normal to {111}. The crystal's nearest neighbours are 1.54 Å apart. A Löwdin charge depends on its basis, and suits only a comparison of the two places.", "clean_core": {"period_ang": 5.03, "in_5.03_ang_of_line": {"rings_of_3_4_5_or_7_atoms": {"5": 5, "7": 6}, "atoms_without_their_four_usual_neighbours": {}}, "shortest_and_longest_bonds_ang": {"C–C": [1.45, 1.84]}, "least_and_greatest_bond_angle_deg": [93, 139]}, "at_the_core": {"ang_from_the_core's_middle": 1.2, "side": "the extra half-plane's (compressed)", "clean_site's_Voronoi_volume_percent_over_the_crystal's": 7.3, "clean_site's_neighbours": {"C": 4}, "electron's_potential_energy_at_the_clean_site_over_the_far_atoms'_eV": 0.19, "nearest_atoms": "3 C at 1.41–1.49 Å", "ang_off_its_site": 0.52, "host_atoms_that_moved_over_0.3_bonds": 0, "Lowdin_charge_e": -0.24, "moment_added_to_the_cell_muB": 1.0, "guest's_Hirshfeld_moment_muB": 0.04, "atoms": ["N 0.00 0.00 0.00", "C -1.19 -0.76 0.08", "C -0.23 1.39 -0.24", "C 1.41 -0.14 0.46", "C 1.12 1.90 -0.47", "C 1.99 -0.78 -0.81", "C 1.76 1.34 0.71", "C -0.95 1.87 1.04", "C -2.01 -0.29 -1.25", "C -2.02 -0.31 1.28", "C -0.86 -2.31 0.19", "C 1.41 -0.13 -2.10", "C -0.94 1.86 -1.48", "C 0.00 -0.01 2.61", "C -0.23 1.40 2.27", "C 1.99 -0.78 1.73"]}, "in_the_perfect_crystal": {"nearest_atoms": "4 C at 1.56 Å", "ang_off_its_site": 0.0, "host_atoms_that_moved_over_0.3_bonds": 0, "Lowdin_charge_e": 0.0, "moment_added_to_the_cell_muB": 0.0, "charge_correction_eV": 0.2, "atoms": ["N 0.00 0.00 0.00", "C 0.00 1.56 0.00", "C 0.73 -0.52 1.27", "C 0.73 -0.52 -1.27", "C -1.47 -0.52 0.00", "C 1.46 2.05 0.00", "C -0.73 2.05 -1.26", "C -0.73 2.05 1.26", "C 2.18 0.00 -1.25", "C 2.18 0.00 1.25", "C 0.72 -2.06 -1.25", "C 0.72 -2.06 1.25", "C -2.18 0.00 -1.26", "C -2.18 0.00 1.26", "C -0.01 0.00 -2.52", "C -1.45 -2.06 0.00", "C -0.01 0.00 2.52"]}}, "run_times": ["r²SCAN relaxation of the host alone in the dipole's cell, with a search for lower electronic states, in our DFT code (576 atoms): 324 s on 8 vCPUs (AMD EPYC).", "a search of a defect's sites and shapes, with the learned potential PET-MAD, 2 runs (576 atoms): 216 to 482 s each on 16 vCPUs (AMD EPYC, Intel Xeon).", "r²SCAN relaxation of the defect in the dipole's cell, with a search for lower electronic states, in our DFT code, 11 runs (576 atoms): 15 to 41 s each on one H100.", "relaxations with a learned potential, and not DFT, 8 runs (576 atoms): 7 to 25 s each on one shared H100.", "r²SCAN relaxation of the host after the guest has left, in the dipole's cell, with a search for lower electronic states, in our DFT code, 2 runs (576 atoms): 15 s each on one H100.", "HSE06 single point of the defect in the dipole's cell, with a search for lower electronic states, in our DFT code, 3 runs (576 atoms): 28 to 37 s each on one H100.", "HSE06 single point of the host alone in the dipole's cell, with a search for lower electronic states, in our DFT code (576 atoms): 25 s on one H200.", "r²SCAN relaxation of carriers that the clean core traps, in the dipole's cell, with a search for lower electronic states, in our DFT code, 2 runs (576 atoms): 323 to 1,879 s each on 8 vCPUs (AMD EPYC).", "dielectric-dependent r²SCAN hybrid single point of the defect in the dipole's cell, with a search for lower electronic states, in our DFT code (576 atoms): 28 s on one H100.", "dielectric-dependent r²SCAN hybrid single point of the host alone in the dipole's cell, with a search for lower electronic states, in our DFT code (576 atoms): 32 s on one H200.", "r²SCAN relaxation of the host alone in the perfect supercell, with a search for lower electronic states, in our DFT code (576 atoms): 261 s on 8 vCPUs (AMD EPYC).", "r²SCAN relaxation of the defect in the perfect supercell, with a search for lower electronic states, in our DFT code, 7 runs (576 atoms): 13 to 24 s each on one H100.", "HSE06 single point of the defect in the perfect supercell, with a search for lower electronic states, in our DFT code, 3 runs (576 atoms): 22 to 26 s each on one H100.", "HSE06 single point of the host alone in the perfect supercell, with a search for lower electronic states, in our DFT code (576 atoms): 25 s on one H200.", "dielectric-dependent r²SCAN hybrid single point of the defect in the perfect supercell, with a search for lower electronic states, in our DFT code (576 atoms): 27 s on one H100.", "dielectric-dependent r²SCAN hybrid single point of the host alone in the perfect supercell, with a search for lower electronic states, in our DFT code (576 atoms): 42 s on one H200."]}